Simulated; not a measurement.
{"pair": "Li–As", "atomic_numbers": [3, 33], "series": ["Short-range repulsion between Li and another atom", "Short-range repulsion between As and another atom"], "about": "The energy of two neutral atoms as they're pushed together, over that of the separate atoms in the same method. It sets how an ion scatters and slows in plasma etching, sputtering and implantation. Each value is that of the lowest electronic state found with the nuclei at rest. A real collision can be too fast to stay in that state, and can eject electrons, and in a solid the neighbours change the last few eV.", "method": "All-electron calculations in PySCF, spin-unrestricted, with scalar relativity (spin-free X2C), Gaussian nuclei, density fitting and no spin–orbit coupling. The basis is Dyall's uncontracted all-electron triple-zeta one, to which we added even-tempered diffuse functions, and d and f functions in its gaps. It has no counterpoise correction. Of the functionals, r²SCAN is the main one, and only ωB97M-V has a term for dispersion.", "search": "At each distance r²SCAN searched the spins and the numbers of filled σ, π, δ and φ orbitals, in the like double-zeta basis, with real orbitals and the symmetry C2v. It moved one electron at a time, tried the neighbouring distances' configurations and orbitals, and tried opposite spins on the two atoms. The other methods ranked up to twelve of its configurations within 2 eV of its lowest, in that basis. Its own lowest few and each of theirs were then run in the triple-zeta basis, where each method gives its lowest. They all start from r²SCAN's orbitals, so they can miss a state that it puts higher or lacks, as where Hartree–Fock would part the two spins further, or slide into another of the same symmetry. No solution's stability was tested, so one may be a saddle point, and too high. For each free atom, up to eight within 2 eV were run in every method. A d-block atom was also run from every high-spin filling of its s and d orbitals, and of their hybrids. Under about 100 eV, Hartree–Fock then made a like search of its own for the pair, and gives the lower of its two results. MP2 and CCSD(T) weren't run on that search's states.", "correlated_methods": "CCSD(T) is unrestricted MP2 in the triple-zeta basis, plus the difference between CCSD(T) and MP2 in the double-zeta one, without its highest empty orbitals. For the pair it's the lowest over the configurations that are lowest in r²SCAN, ωB97M-V or MP2. A run with an amplitude over 0.6 has broken down, and isn't counted, for the pair or for an atom. CCSD(T) also needs the same Hartree–Fock determinant in both bases. So under 100 eV it isn't given where a jump in the difference between their MP2 correlation energies suggests otherwise, as at about 0.2% of points. MP2 and CCSD(T) correlate all 36 electrons.", "formulas": "ZBL, Kr–C and Molière aren't calculations of this pair. They're the general screened Coulomb formulas that simulators of sputtering and implantation use, with the last two on Firsov's screening length, as in SDTrimSP's manual (Mutzke et al., report IPP 2019-02).", "numerical_checks": "A sample of 89 pairs was searched again, about twice as widely. Atoms with open d shells are the hardest to search, and there is one such atom in 39 of those pairs, and two in 14. Of the sample's 1845 distances, the second search was over 0.05 eV lower at 5 (at worst by 0.08 eV, for Mg–La at 2.2 Å, or 4% of its energy of 2.11 eV), and the first at 4 (at worst by 0.12 eV, for Br–Zr at 2 Å, or 7.1% of its energy of -1.67 eV). At 24 test geometries of 12 pairs, a much finer grid, exact integrals on the same density, and dropping fewer nearly dependent functions each moved r²SCAN's repulsion by at most 0.004 eV, and at most 0.7%.", "lab_check": "This sort of pair hasn't been checked against measurements, which we have only for pairs of noble gases. Pairs of noble gases missed our check against 26 curves of 14 pairs, which were fitted to the scattering of fast beams between 1954 and 1974, and mostly come from one review (Leonas, Sov. Phys. Usp. 15, 266 (1973)). At the middles of those curves, from 0.4 to 78 eV, r²SCAN's closest approach is off by a mean 5.4% (the mark was 5%, the signed mean is +3.7% and the worst 13%), CCSD(T)'s by 5.4% and the ZBL formula's by 9.7%. In its changes between pairs, of a mean 0.61 Å, r²SCAN is off by 21% (the mark was a third), with the right sign in 219 of the 222 over 0.1 Å.", "free_atoms_in_r²SCAN": {"Li": {"spin": 1, "highest_filled_level_eV": -3.26}, "As": {"spin": 3, "highest_filled_level_eV": -6.31}}, "energies_eV": [{"distance_Å": 0.1, "r²SCAN": 6988.0, "LDA": 6985.3, "PBE0": 6987.6, "ωB97M-V": 6988.2, "Hartree–Fock": 6990.2, "MP2": 6987.7, "CCSD(T)": 6987.4, "ZBL": 7108.6, "Kr–C": 7185.3, "Molière": 6861.1}, {"distance_Å": 0.125, "r²SCAN": 4862.0, "LDA": 4859.0, "PBE0": 4861.6, "ωB97M-V": 4862.2, "Hartree–Fock": 4864.2, "MP2": 4861.8, "CCSD(T)": 4861.4, "ZBL": 4955.2, "Kr–C": 5002.3, "Molière": 4785.8}, {"distance_Å": 0.15, "r²SCAN": 3528.8, "LDA": 3525.9, "PBE0": 3528.4, "ωB97M-V": 3528.9, "Hartree–Fock": 3530.7, "MP2": 3528.5, "CCSD(T)": 3528.1, "ZBL": 3625.1, "Kr–C": 3660.9, "Molière": 3507.5}, {"distance_Å": 0.2, "r²SCAN": 2009.2, "LDA": 2007.2, "PBE0": 2009.1, "ωB97M-V": 2009.3, "Hartree–Fock": 2010.6, "MP2": 2008.8, "CCSD(T)": 2008.3, "ZBL": 2129.8, "Kr–C": 2163.4, "Molière": 2081.8}, {"distance_Å": 0.25, "r²SCAN": 1239.5, "LDA": 1237.7, "PBE0": 1239.5, "ωB97M-V": 1239.6, "Hartree–Fock": 1240.8, "MP2": 1239.1, "CCSD(T)": 1238.7, "ZBL": 1356.5, "Kr–C": 1392.6, "Molière": 1353.2}, {"distance_Å": 0.3, "r²SCAN": 819.3, "LDA": 817.2, "PBE0": 819.3, "ωB97M-V": 819.5, "Hartree–Fock": 820.9, "MP2": 819.0, "CCSD(T)": 818.7, "ZBL": 911.5, "Kr–C": 947.5, "Molière": 936.3}, {"distance_Å": 0.35, "r²SCAN": 573.6, "LDA": 571.2, "PBE0": 573.7, "ωB97M-V": 574.0, "Hartree–Fock": 576.0, "MP2": 573.6, "CCSD(T)": 573.5, "ZBL": 637.0, "Kr–C": 670.3, "Molière": 677.8}, {"distance_Å": 0.4, "r²SCAN": 419.0, "LDA": 416.3, "PBE0": 419.1, "ωB97M-V": 419.4, "Hartree–Fock": 422.2, "MP2": 419.3, "CCSD(T)": 419.3, "ZBL": 458.9, "Kr–C": 488.1, "Molière": 507.4}, {"distance_Å": 0.45, "r²SCAN": 313.4, "LDA": 310.6, "PBE0": 313.7, "ωB97M-V": 314.0, "Hartree–Fock": 317.5, "MP2": 314.0, "CCSD(T)": 314.1, "ZBL": 338.9, "Kr–C": 363.6, "Molière": 389.7}, {"distance_Å": 0.5, "r²SCAN": 236.8, "LDA": 234.0, "PBE0": 237.1, "ωB97M-V": 237.2, "Hartree–Fock": 241.0, "MP2": 237.3, "CCSD(T)": 237.5, "ZBL": 255.4, "Kr–C": 276.0, "Molière": 305.1}, {"distance_Å": 0.6, "r²SCAN": 136.6, "LDA": 134.3, "PBE0": 136.8, "ωB97M-V": 136.7, "Hartree–Fock": 140.0, "MP2": 136.9, "CCSD(T)": 137.0, "ZBL": 152.4, "Kr–C": 166.2, "Molière": 195.1}, {"distance_Å": 0.7, "r²SCAN": 80.84, "LDA": 78.89, "PBE0": 81.0, "ωB97M-V": 80.81, "Hartree–Fock": 83.56, "MP2": 80.98, "CCSD(T)": 80.98, "ZBL": 95.61, "Kr–C": 104.8, "Molière": 129.6}, {"distance_Å": 0.8, "r²SCAN": 49.71, "LDA": 47.97, "PBE0": 49.83, "ωB97M-V": 49.59, "Hartree–Fock": 52.1, "MP2": 49.83, "CCSD(T)": 49.77, "ZBL": 62.32, "Kr–C": 68.62, "Molière": 88.35}, {"distance_Å": 0.9, "r²SCAN": 31.9, "LDA": 30.29, "PBE0": 31.97, "ωB97M-V": 31.7, "Hartree–Fock": 34.09, "MP2": 32.03, "CCSD(T)": 31.92, "ZBL": 41.84, "Kr–C": 46.24, "Molière": 61.34}, {"distance_Å": 1.0, "r²SCAN": 21.29, "LDA": 19.79, "PBE0": 21.32, "ωB97M-V": 21.03, "Hartree–Fock": 23.36, "MP2": 21.44, "CCSD(T)": 21.29, "ZBL": 28.75, "Kr–C": 31.9, "Molière": 43.17}, {"distance_Å": 1.1, "r²SCAN": 14.67, "LDA": 13.26, "PBE0": 14.65, "ωB97M-V": 14.35, "Hartree–Fock": 16.64, "MP2": 14.81, "CCSD(T)": 14.64, "ZBL": 20.13, "Kr–C": 22.42, "Molière": 30.71}, {"distance_Å": 1.2, "r²SCAN": 10.32, "LDA": 8.993, "PBE0": 10.27, "ωB97M-V": 9.952, "Hartree–Fock": 12.21, "MP2": 10.45, "CCSD(T)": 10.25, "ZBL": 14.33, "Kr–C": 16.01, "Molière": 22.03}, {"distance_Å": 1.3, "r²SCAN": 7.344, "LDA": 6.1, "PBE0": 7.276, "ωB97M-V": 6.947, "Hartree–Fock": 9.157, "MP2": 7.463, "CCSD(T)": 7.234, "ZBL": 10.35, "Kr–C": 11.57, "Molière": 15.92}, {"distance_Å": 1.4, "r²SCAN": 5.266, "LDA": 4.098, "PBE0": 5.185, "ωB97M-V": 4.848, "Hartree–Fock": 6.801, "MP2": 5.37, "CCSD(T)": 5.105, "ZBL": 7.569, "Kr–C": 8.451, "Molière": 11.57}, {"distance_Å": 1.5, "r²SCAN": 3.286, "LDA": 2.604, "PBE0": 3.346, "ωB97M-V": 3.252, "Hartree–Fock": 4.688, "MP2": 3.616, "CCSD(T)": 3.494, "ZBL": 5.599, "Kr–C": 6.223, "Molière": 8.453}, {"distance_Å": 1.6, "r²SCAN": 1.803, "LDA": 1.188, "PBE0": 1.87, "ωB97M-V": 1.771, "Hartree–Fock": 3.147, "MP2": 2.123, "CCSD(T)": 2.0, "ZBL": 4.186, "Kr–C": 4.615, "Molière": 6.203}, {"distance_Å": 1.8, "r²SCAN": 0.022, "LDA": -0.482, "PBE0": 0.106, "ωB97M-V": 0.003, "Hartree–Fock": 1.271, "MP2": 0.339, "CCSD(T)": 0.209, "ZBL": 2.409, "Kr–C": 2.58, "Molière": 3.379}, {"distance_Å": 2.0, "r²SCAN": -1.08, "LDA": -1.535, "PBE0": -1.021, "ωB97M-V": -1.162, "Hartree–Fock": 0.079, "MP2": -0.787, "CCSD(T)": -0.927, "ZBL": 1.436, "Kr–C": 1.467, "Molière": 1.864}], "closest_approach": {"about": "The turning point of a head-on collision with that energy in the centre-of-mass frame, by interpolating each method's energies.", "values": [{"energy_eV": 1, "distance_Å": {"r²SCAN": 1.676, "LDA": 1.617, "PBE0": 1.685, "ωB97M-V": 1.674, "Hartree–Fock": 1.831, "MP2": 1.713, "CCSD(T)": 1.698, "ZBL": 2.147, "Kr–C": 2.138, "Molière": 2.213}, "formulas'_errors_in_%_of_r²SCAN's_distance": {"ZBL": 28.1, "Kr–C": 27.6, "Molière": 32.0}, "of_the_methods_but_Hartree–Fock": {"spread_in_%_of_r²SCAN's_distance": 5.8, "against_ZBL": "all stop the atoms closer together"}}, {"energy_eV": 3, "distance_Å": {"r²SCAN": 1.517, "LDA": 1.472, "PBE0": 1.521, "ωB97M-V": 1.516, "Hartree–Fock": 1.612, "MP2": 1.538, "CCSD(T)": 1.531, "ZBL": 1.719, "Kr–C": 1.747, "Molière": 1.84}, "formulas'_errors_in_%_of_r²SCAN's_distance": {"ZBL": 13.3, "Kr–C": 15.2, "Molière": 21.3}, "of_the_methods_but_Hartree–Fock": {"spread_in_%_of_r²SCAN's_distance": 4.3, "against_ZBL": "all stop the atoms closer together"}}, {"energy_eV": 10, "distance_Å": {"r²SCAN": 1.209, "LDA": 1.173, "PBE0": 1.208, "ωB97M-V": 1.199, "Hartree–Fock": 1.269, "MP2": 1.213, "CCSD(T)": 1.207, "ZBL": 1.311, "Kr–C": 1.346, "Molière": 1.446}, "formulas'_errors_in_%_of_r²SCAN's_distance": {"ZBL": 8.4, "Kr–C": 11.3, "Molière": 19.6}, "of_the_methods_but_Hartree–Fock": {"spread_in_%_of_r²SCAN's_distance": 3.3, "against_ZBL": "all stop the atoms closer together"}}, {"energy_eV": 30, "distance_Å": {"r²SCAN": 0.915, "LDA": 0.902, "PBE0": 0.915, "ωB97M-V": 0.913, "Hartree–Fock": 0.933, "MP2": 0.916, "CCSD(T)": 0.915, "ZBL": 0.988, "Kr–C": 1.017, "Molière": 1.107}, "formulas'_errors_in_%_of_r²SCAN's_distance": {"ZBL": 8.1, "Kr–C": 11.2, "Molière": 21.0}, "of_the_methods_but_Hartree–Fock": {"spread_in_%_of_r²SCAN's_distance": 1.5, "against_ZBL": "all stop the atoms closer together"}}, {"energy_eV": 100, "distance_Å": {"r²SCAN": 0.659, "LDA": 0.655, "PBE0": 0.659, "ωB97M-V": 0.659, "Hartree–Fock": 0.664, "MP2": 0.659, "CCSD(T)": 0.659, "ZBL": 0.69, "Kr–C": 0.711, "Molière": 0.767}, "formulas'_errors_in_%_of_r²SCAN's_distance": {"ZBL": 4.8, "Kr–C": 7.9, "Molière": 16.5}, "of_the_methods_but_Hartree–Fock": {"spread_in_%_of_r²SCAN's_distance": 0.7, "against_ZBL": "all stop the atoms closer together"}}, {"energy_eV": 300, "distance_Å": {"r²SCAN": 0.4577, "LDA": 0.4561, "PBE0": 0.4579, "ωB97M-V": 0.458, "Hartree–Fock": 0.4602, "MP2": 0.4581, "CCSD(T)": 0.4582, "ZBL": 0.4711, "Kr–C": 0.4845, "Molière": 0.504}, "formulas'_errors_in_%_of_r²SCAN's_distance": {"ZBL": 2.9, "Kr–C": 5.9, "Molière": 10.0}, "of_the_methods_but_Hartree–Fock": {"spread_in_%_of_r²SCAN's_distance": 0.5, "against_ZBL": "all stop the atoms closer together"}}, {"energy_eV": 1000, "distance_Å": {"r²SCAN": 0.275, "LDA": 0.2748, "PBE0": 0.275, "ωB97M-V": 0.275, "Hartree–Fock": 0.2752, "MP2": 0.2749, "CCSD(T)": 0.2749, "ZBL": 0.2878, "Kr–C": 0.2926, "Molière": 0.2905}, "formulas'_errors_in_%_of_r²SCAN's_distance": {"ZBL": 4.7, "Kr–C": 6.4, "Molière": 5.7}, "of_the_methods_but_Hartree–Fock": {"spread_in_%_of_r²SCAN's_distance": 0.1, "against_ZBL": "all stop the atoms closer together"}}, {"energy_eV": 3000, "distance_Å": {"r²SCAN": 0.1635, "LDA": 0.1634, "PBE0": 0.1635, "ωB97M-V": 0.1635, "Hartree–Fock": 0.1636, "MP2": 0.1635, "CCSD(T)": 0.1635, "ZBL": 0.1667, "Kr–C": 0.1677, "Molière": 0.1639}, "formulas'_errors_in_%_of_r²SCAN's_distance": {"ZBL": 1.9, "Kr–C": 2.6, "Molière": 0.2}, "of_the_methods_but_Hartree–Fock": {"spread_in_%_of_r²SCAN's_distance": 0.0, "against_ZBL": "all stop the atoms closer together"}}]}, "momentum_transfer_cross_section": {"about": "The classical scattering integral of 1 − cos θ over the impact area, at that energy in the centre-of-mass frame, by our own quadrature. A calculated curve counts only where it's positive, so the pair's attraction is left out. The nuclear stopping is the energy that the moving atom loses to one at rest, integrated over the impact area, and so is that area times half its loss in a head-on collision. It's for the elements' mean masses, and leaves out electronic stopping.", "values": [{"energy_eV": 100, "area_Å²": {"r²SCAN": 1.69, "LDA": 1.66, "PBE0": 1.69, "ωB97M-V": 1.69, "Hartree–Fock": 1.73, "MP2": 1.69, "CCSD(T)": 1.69, "ZBL": 1.9, "Kr–C": 2.02, "Molière": 2.39}, "formulas'_errors_in_%_of_r²SCAN's_area": {"ZBL": 12.4, "Kr–C": 19.3, "Molière": 41.0}, "nuclear_stopping": {"Li on As": {"energy_in_the_laboratory_eV": 109, "eV_Å²": {"r²SCAN": 28.7, "ZBL": 32.2}}, "As on Li": {"energy_in_the_laboratory_eV": 1180, "eV_Å²": {"r²SCAN": 310.0, "ZBL": 348.0}}}}, {"energy_eV": 300, "area_Å²": {"r²SCAN": 0.872, "LDA": 0.864, "PBE0": 0.872, "ωB97M-V": 0.873, "Hartree–Fock": 0.882, "MP2": 0.872, "CCSD(T)": 0.873, "ZBL": 0.93, "Kr–C": 0.987, "Molière": 1.11}, "formulas'_errors_in_%_of_r²SCAN's_area": {"ZBL": 6.7, "Kr–C": 13.2, "Molière": 27.6}, "nuclear_stopping": {"Li on As": {"energy_in_the_laboratory_eV": 328, "eV_Å²": {"r²SCAN": 44.3, "ZBL": 47.3}}, "As on Li": {"energy_in_the_laboratory_eV": 3539, "eV_Å²": {"r²SCAN": 479.0, "ZBL": 511.0}}}}, {"energy_eV": 1000, "area_Å²": {"r²SCAN": 0.345, "LDA": 0.344, "PBE0": 0.345, "ωB97M-V": 0.345, "Hartree–Fock": 0.346, "MP2": 0.345, "CCSD(T)": 0.345, "ZBL": 0.374, "Kr–C": 0.391, "Molière": 0.402}, "formulas'_errors_in_%_of_r²SCAN's_area": {"ZBL": 8.3, "Kr–C": 13.4, "Molière": 16.7}, "nuclear_stopping": {"Li on As": {"energy_in_the_laboratory_eV": 1093, "eV_Å²": {"r²SCAN": 58.5, "ZBL": 63.3}}, "As on Li": {"energy_in_the_laboratory_eV": 11796, "eV_Å²": {"r²SCAN": 631.0, "ZBL": 684.0}}}}, {"energy_eV": 3000, "area_Å²": {"r²SCAN": 0.13, "LDA": 0.13, "PBE0": 0.13, "ωB97M-V": 0.13, "Hartree–Fock": 0.13, "MP2": 0.13, "CCSD(T)": 0.13, "ZBL": 0.139, "Kr–C": 0.142, "Molière": 0.139}, "formulas'_errors_in_%_of_r²SCAN's_area": {"ZBL": 6.8, "Kr–C": 9.4, "Molière": 6.4}, "nuclear_stopping": {"Li on As": {"energy_in_the_laboratory_eV": 3278, "eV_Å²": {"r²SCAN": 66.2, "ZBL": 70.8}}, "As on Li": {"energy_in_the_laboratory_eV": 35387, "eV_Å²": {"r²SCAN": 715.0, "ZBL": 764.0}}}}]}, "electronic_states": {"about": "In r²SCAN. The screening is the energy as a share of the bare nuclei's repulsion. The spin is the excess of electrons with one spin over those with the other, or 2S. Where S² is well over S(S + 1), the determinant mixes several spin states, and its spin needn't be the true ground state's. Other methods' spins are given where their lowest configuration's differs. A dipole is positive if the second atom's end is. The next configuration's energy is over the lowest's, and is given only where one that was run lies within 1 eV. It has to differ in its numbers of σ, π, δ or φ electrons, or of doubly filled orbitals.", "values": [{"distance_Å": 0.1, "screening": 0.49, "electrons": "16 σ, 16 π, 4 δ", "spin": 0, "S²": 0.0, "highest_filled_level_eV": -9.06, "dipole_D": -0.42, "starts_tried": 4}, {"distance_Å": 0.125, "screening": 0.426, "electrons": "16 σ, 16 π, 4 δ", "spin": 0, "S²": 0.0, "highest_filled_level_eV": -8.91, "dipole_D": -0.26, "starts_tried": 5}, {"distance_Å": 0.15, "screening": 0.371, "electrons": "16 σ, 16 π, 4 δ", "spin": 0, "S²": 0.0, "highest_filled_level_eV": -8.74, "dipole_D": -0.22, "starts_tried": 5}, {"distance_Å": 0.2, "screening": 0.282, "electrons": "16 σ, 16 π, 4 δ", "spin": 0, "S²": 0.0, "highest_filled_level_eV": -8.51, "dipole_D": -0.33, "starts_tried": 5}, {"distance_Å": 0.25, "screening": 0.217, "electrons": "16 σ, 16 π, 4 δ", "spin": 0, "S²": 0.0, "highest_filled_level_eV": -8.44, "dipole_D": -0.5, "starts_tried": 5}, {"distance_Å": 0.3, "screening": 0.172, "electrons": "16 σ, 16 π, 4 δ", "spin": 0, "S²": 0.0, "highest_filled_level_eV": -8.4, "dipole_D": -0.68, "starts_tried": 5}, {"distance_Å": 0.35, "screening": 0.141, "electrons": "16 σ, 16 π, 4 δ", "spin": 0, "S²": 0.0, "highest_filled_level_eV": -8.32, "dipole_D": -0.88, "starts_tried": 5}, {"distance_Å": 0.4, "screening": 0.118, "electrons": "16 σ, 16 π, 4 δ", "spin": 0, "S²": 0.0, "highest_filled_level_eV": -8.13, "dipole_D": -1.12, "starts_tried": 5}, {"distance_Å": 0.45, "screening": 0.0989, "electrons": "16 σ, 16 π, 4 δ", "spin": 0, "S²": 0.0, "highest_filled_level_eV": -7.86, "dipole_D": -1.36, "starts_tried": 5}, {"distance_Å": 0.5, "screening": 0.083, "electrons": "16 σ, 16 π, 4 δ", "spin": 0, "S²": 0.0, "highest_filled_level_eV": -7.57, "dipole_D": -1.51, "starts_tried": 5}, {"distance_Å": 0.6, "screening": 0.0575, "electrons": "16 σ, 16 π, 4 δ", "spin": 0, "S²": 0.0, "highest_filled_level_eV": -7.14, "dipole_D": -1.49, "starts_tried": 5}, {"distance_Å": 0.7, "screening": 0.0397, "electrons": "16 σ, 16 π, 4 δ", "spin": 0, "S²": 0.0, "highest_filled_level_eV": -6.86, "dipole_D": -1.41, "starts_tried": 5}, {"distance_Å": 0.8, "screening": 0.0279, "electrons": "16 σ, 16 π, 4 δ", "spin": 0, "S²": 0.0, "highest_filled_level_eV": -6.64, "dipole_D": -1.4, "starts_tried": 5}, {"distance_Å": 0.9, "screening": 0.0201, "electrons": "16 σ, 16 π, 4 δ", "spin": 0, "S²": 0.0, "highest_filled_level_eV": -6.4, "dipole_D": -1.42, "starts_tried": 5}, {"distance_Å": 1.0, "screening": 0.0149, "electrons": "16 σ, 16 π, 4 δ", "spin": 0, "S²": 0.0, "highest_filled_level_eV": -6.16, "dipole_D": -1.46, "starts_tried": 7}, {"distance_Å": 1.1, "screening": 0.0113, "electrons": "16 σ, 16 π, 4 δ", "spin": 0, "S²": 0.0, "highest_filled_level_eV": -5.92, "dipole_D": -1.55, "starts_tried": 7}, {"distance_Å": 1.2, "screening": 0.00868, "electrons": "16 σ, 16 π, 4 δ", "spin": 0, "S²": 0.0, "highest_filled_level_eV": -5.69, "dipole_D": -1.68, "starts_tried": 7}, {"distance_Å": 1.3, "screening": 0.0067, "electrons": "16 σ, 16 π, 4 δ", "spin": 0, "S²": 0.0, "highest_filled_level_eV": -5.49, "dipole_D": -1.88, "next_configuration_eV": 0.78, "starts_tried": 7}, {"distance_Å": 1.4, "screening": 0.00517, "electrons": "16 σ, 16 π, 4 δ", "spin": 0, "S²": 0.0, "highest_filled_level_eV": -5.3, "dipole_D": -2.13, "spin_in_other_methods": {"Hartree–Fock": 2}, "next_configuration_eV": 0.07, "starts_tried": 9}, {"distance_Å": 1.5, "screening": 0.00346, "electrons": "17 σ, 15 π, 4 δ", "spin": 2, "S²": 2.01, "highest_filled_level_eV": -4.6, "dipole_D": -3.72, "next_configuration_eV": 0.52, "starts_tried": 13}, {"distance_Å": 1.6, "screening": 0.00202, "electrons": "17 σ, 15 π, 4 δ", "spin": 2, "S²": 2.01, "highest_filled_level_eV": -4.41, "dipole_D": -3.98, "next_configuration_eV": 0.74, "starts_tried": 14}, {"distance_Å": 1.8, "screening": 2.75e-05, "electrons": "17 σ, 15 π, 4 δ", "spin": 2, "S²": 2.01, "highest_filled_level_eV": -4.1, "dipole_D": -4.56, "next_configuration_eV": 0.1, "starts_tried": 13}, {"distance_Å": 2.0, "screening": -0.00151, "electrons": "18 σ, 14 π, 4 δ", "spin": 2, "S²": 2.01, "highest_filled_level_eV": -4.01, "dipole_D": -5.91, "next_configuration_eV": 0.3, "starts_tried": 14}]}, "convergence_with_the_basis": [{"distance_Å": 0.15, "r²SCAN_eV": {"double_zeta": 3539.7, "triple_zeta": 3528.8, "quadruple_zeta": 3527.4}, "triple_over_quadruple_in_%": 0.0}, {"distance_Å": 0.45, "r²SCAN_eV": {"double_zeta": 314.9, "triple_zeta": 313.4, "quadruple_zeta": 313.2}, "triple_over_quadruple_in_%": 0.1}, {"distance_Å": 0.9, "r²SCAN_eV": {"double_zeta": 32.08, "triple_zeta": 31.9, "quadruple_zeta": 31.86}, "triple_over_quadruple_in_%": 0.1}, {"distance_Å": 1.5, "r²SCAN_eV": {"double_zeta": 3.307, "triple_zeta": 3.286, "quadruple_zeta": 3.272}, "triple_over_quadruple_in_%": 0.4}], "against_VASP": {"about": "How close VASP's PAW files can come. These are other runs than those above: r²SCAN without spin and with Fermi smearing of 0.3 eV, for the pair and its atoms, so that both codes treat spin and occupations alike. The values are free energies. VASP had its PBE-made files, a cubic box of 11 Å and the stated cutoff. Its error is against PySCF with all electrons, and includes those of its frozen cores, its overlapping spheres, its cutoff and its box, and that of PySCF's basis. The box's reached 3.5% in tests with Cs, at 3 eV. VASP's error is given as a percentage only where the all-electron repulsion is over 3 eV. A null is a run that didn't converge or finish, as VASP's may not where its spheres overlap far.", "values": [{"distance_Å": 0.5, "all_electrons_eV": 235.7, "VASP_eV": {"Li and As at 400 eV": 75.13, "Li_sv and As_d at 500 eV": 296.1, "Li_AE_GW and As_sv_GW at 900 eV": 375.1}, "error_in_%": {"Li and As at 400 eV": -68.1, "Li_sv and As_d at 500 eV": 25.6, "Li_AE_GW and As_sv_GW at 900 eV": 59.1}}, {"distance_Å": 0.6, "all_electrons_eV": 135.6, "VASP_eV": {"Li and As at 400 eV": 53.81, "Li_sv and As_d at 500 eV": 156.7, "Li_AE_GW and As_sv_GW at 900 eV": 195.7}, "error_in_%": {"Li and As at 400 eV": -60.3, "Li_sv and As_d at 500 eV": 15.6, "Li_AE_GW and As_sv_GW at 900 eV": 44.3}}, {"distance_Å": 0.7, "all_electrons_eV": 79.83, "VASP_eV": {"Li and As at 400 eV": 39.71, "Li_sv and As_d at 500 eV": 73.36, "Li_AE_GW and As_sv_GW at 900 eV": 104.2}, "error_in_%": {"Li and As at 400 eV": -50.3, "Li_sv and As_d at 500 eV": -8.1, "Li_AE_GW and As_sv_GW at 900 eV": 30.6}}, {"distance_Å": 0.8, "all_electrons_eV": 48.7, "VASP_eV": {"Li and As at 400 eV": 29.84, "Li_sv and As_d at 500 eV": 21.05, "Li_AE_GW and As_sv_GW at 900 eV": 57.67}, "error_in_%": {"Li and As at 400 eV": -38.7, "Li_sv and As_d at 500 eV": -56.8, "Li_AE_GW and As_sv_GW at 900 eV": 18.4}}, {"distance_Å": 0.9, "all_electrons_eV": 30.89, "VASP_eV": {"Li and As at 400 eV": 22.53, "Li_sv and As_d at 500 eV": 1.899, "Li_AE_GW and As_sv_GW at 900 eV": 33.9}, "error_in_%": {"Li and As at 400 eV": -27.1, "Li_sv and As_d at 500 eV": -93.9, "Li_AE_GW and As_sv_GW at 900 eV": 9.7}}, {"distance_Å": 1.0, "all_electrons_eV": 20.29, "VASP_eV": {"Li and As at 400 eV": 16.89, "Li_sv and As_d at 500 eV": 0.527, "Li_AE_GW and As_sv_GW at 900 eV": 21.31}, "error_in_%": {"Li and As at 400 eV": -16.8, "Li_sv and As_d at 500 eV": -97.4, "Li_AE_GW and As_sv_GW at 900 eV": 5.1}}, {"distance_Å": 1.1, "all_electrons_eV": 13.66, "VASP_eV": {"Li and As at 400 eV": 12.43, "Li_sv and As_d at 500 eV": 3.437, "Li_AE_GW and As_sv_GW at 900 eV": 14.08}, "error_in_%": {"Li and As at 400 eV": -8.9, "Li_sv and As_d at 500 eV": -74.8, "Li_AE_GW and As_sv_GW at 900 eV": 3.1}}, {"distance_Å": 1.2, "all_electrons_eV": 9.291, "VASP_eV": {"Li and As at 400 eV": 8.939, "Li_sv and As_d at 500 eV": 5.984, "Li_AE_GW and As_sv_GW at 900 eV": 9.499}, "error_in_%": {"Li and As at 400 eV": -3.8, "Li_sv and As_d at 500 eV": -35.6, "Li_AE_GW and As_sv_GW at 900 eV": 2.2}}, {"distance_Å": 1.3, "all_electrons_eV": 6.268, "VASP_eV": {"Li and As at 400 eV": 6.223, "Li_sv and As_d at 500 eV": 5.83, "Li_AE_GW and As_sv_GW at 900 eV": 6.372}, "error_in_%": {"Li and As at 400 eV": -0.7, "Li_sv and As_d at 500 eV": -7.0, "Li_AE_GW and As_sv_GW at 900 eV": 1.7}}, {"distance_Å": 1.4, "all_electrons_eV": 4.046, "VASP_eV": {"Li and As at 400 eV": 4.086, "Li_sv and As_d at 500 eV": 4.135, "Li_AE_GW and As_sv_GW at 900 eV": 4.098}, "error_in_%": {"Li and As at 400 eV": 1.0, "Li_sv and As_d at 500 eV": 2.2, "Li_AE_GW and As_sv_GW at 900 eV": 1.3}}, {"distance_Å": 1.5, "all_electrons_eV": 2.312, "VASP_eV": {"Li and As at 400 eV": 2.364, "Li_sv and As_d at 500 eV": 2.442, "Li_AE_GW and As_sv_GW at 900 eV": 2.347}}, {"distance_Å": 1.6, "all_electrons_eV": 0.936, "VASP_eV": {"Li and As at 400 eV": 0.982, "Li_sv and As_d at 500 eV": 1.032, "Li_AE_GW and As_sv_GW at 900 eV": 0.96}}]}, "run_times": ["a free atom's levels in PySCF, in r²SCAN and then Hartree–Fock, to choose its frozen core, 2 runs (1 atoms): 3 s each on 16 vCPUs (AMD EPYC, Intel Xeon).", "all-electron runs of a free atom in PySCF: a search of its configurations in r²SCAN, and then LDA, PBE0, ωB97M-V, Hartree–Fock, MP2 and CCSD(T), 2 runs (1 atoms): 7 to 79 s each on 16 vCPUs (AMD EPYC).", "all-electron runs of the pair at each distance in PySCF, with no result as it ran out of memory: 593 s on 16 vCPUs (AMD EPYC).", "all-electron runs of the pair at each distance in PySCF: a search of its configurations in r²SCAN, and then LDA, PBE0, ωB97M-V, Hartree–Fock, MP2 and CCSD(T) (2 atoms): 2,012 s on 32 vCPUs (AMD EPYC).", "a search of the pair's configurations, in all-electron Hartree–Fock in PySCF (2 atoms): 103 s on 16 vCPUs (Intel Xeon).", "all-electron r²SCAN single points without spin in PySCF, of the pair and its atoms (2 atoms): 31 s on 16 vCPUs (Intel Xeon)."]}